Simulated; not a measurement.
{"formula": "CrMnZn", "space_group": "Imm2", "property": "Bader charges", "method": {"name": "r²SCAN, with Bader's analysis of the density", "program": "our DFT code", "known_error": "In our tests on over 100 crystals, our DFT code's and VASP's mean charges of an element differed by 0.01 e in the median, and by about 0.3 e at most, in perchlorates, where our DFT code's match a calculation with all the electrons."}, "notes": ["A Bader charge is not an oxidation state: in a salt it's usually smaller, and in an alloy it also counts how the atoms share the space.", "Our own script averages the atoms' charges, and gives any maximum of the density on a bond between two like atoms of a non-metal or metalloid to those atoms.", "Electrons between the atoms, as in an electride, count as an atom's unless the density has a maximum there.", "The remaining notes are on the crystal's structure and ground state.", "r²SCAN can give a metal moments that are too large, or that the real one lacks, and can choose the wrong order.", "r²SCAN's large moments on Cr or Mn made several metals' volumes over 5% too large in our tests."], "structure": {"cell": {"a": 3.05, "b": 3.366, "c": 8.322}, "sites": [["Cr", "2a", 0, 0, 0], ["Mn", "2a", 0, 0, 0.3415], ["Zn", "2a", 0, 0, 0.6714]], "relaxed_in": "r²SCAN", "starting_structure": "a calculated one from the Alexandria database"}, "values": {"mean_charges_e": {"Cr": 0.35, "Mn": 0.13, "Zn": -0.48}, "mean_basin_volumes_Å3": {"Cr": 13.2, "Mn": 13.9, "Zn": 15.6}}, "ground_state": {"method": "r²SCAN", "program": "our DFT code", "energy_above_hull_meV_per_atom": 0, "magnetic_order": "ferrimagnetic"}, "run_times": {"this_property": ["Our DFT code, r²SCAN single point with Bader charges (3 atoms, 5,400 k-points, spin-polarised): 96 s on 16 vCPUs (Intel Xeon)."]}}